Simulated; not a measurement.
{"formula": "YIrO5", "space_group": "C2/c", "property": "surface energy and work function", "of": {"face": "(0 0 1)", "termination": "half a plane of YO, with O at 0.92 Å beneath it as cut"}, "method": {"name": "r²SCAN on a slab", "program": "dft", "known_error": "In our r²SCAN tests, work functions were 0.2 eV too low on average and up to 0.7 (37 faces of 16 crystals), and five elements' mean surface energies within 21% of measurement; compounds' are untested."}, "notes": ["The surface stress is rough: in our test on one face of a metal, it went from 0.8 to 1.9 N/m with the mesh and the thickness.", "The cut leaves half of one plane on each side, and a face that ends in a whole plane can have very different values.", "The cut breaks 13.8 Y–O (2.22 to 2.38 Å) and 3.5 Ir–O (1.95 Å) bonds per nm², for the two new faces together.", "The slab is bare and stoichiometric. A learned potential (PET-OMat) chose its cut and starting positions, from which r²SCAN relaxed it. A reconstruction may have been missed, and no other thickness was tried.", "The values leave out spin–orbit coupling."], "caution": "Some of these results are doubtful; see the notes after them.", "values": {"surface_energy_J_per_m2": 0.89, "work_function_eV": 5.38, "tensile_surface_stress_averaged_over_directions_N_per_m": 0.9, "outer_atoms_move_out_from_slab_middle_A": {"O": 0.24, "Y": -0.79}}, "structure": {"cell": {"a": 8.935, "b": 6.467, "c": 7.369, "beta": 114.21}, "sites": [["Y", "4e", 0, 0.4595, 0.25], ["Ir", "4a", 0, 0, 0], ["O", "4e", 0, 0.1008, 0.25], ["O", "8f", 0.0141, 0.2964, 0.9686], ["O", "8f", 0.2168, 0.0178, 0.6125]], "relaxed_in": "r²SCAN", "starting_structure": "a calculated one from the Alexandria database", "slab": {"atoms": 56, "thickness_A": 13.4, "surface_cell": {"a": 6.47, "b": 8.94, "gamma": 90.0}}}, "ground_state": {"method": "r²SCAN", "program": "dft", "energy_above_hull_meV_per_atom": 135, "magnetic_order": "none"}, "notes_on_the_results": {"notes": ["Relaxing moves O atoms by up to 1.8 Å, so the values are of a face that has rearranged, and may no longer end as it was cut.", "Another cut of this face gives 0.97 J/m², as the mean of its two sides.", "The remaining notes are on the crystal's structure and ground state.", "Spin–orbit coupling takes the ground state's density of states at the Fermi level from 0.43 to 0.32 per eV per atom."]}, "run_times": {"this_property": ["The learned potential PET-OMat, first guess at the structure, which DFT may not use (14 atoms): 8 s on 4 vCPUs (AMD EPYC).", "The learned potential PET-OMat, screening and relaxations of candidate slabs, 3 runs (at most 112 atoms): from 2.1 min (1 face) to 14 min (15 faces) on 16 vCPUs, summing to 20 min.", "r²SCAN relaxation in a fixed cell, 6 runs (cell with vacuum): from 32 s (28 atoms, 49 k-points, 6 steps) to 2.6 min (84 atoms, 20 k-points, 10 steps) on 16 vCPUs, summing to 11 min.", "r²SCAN single point, 2 runs: 2.8 min (14 atoms, 1,152 k-points) and 3.2 min (42 atoms, 72 k-points, cell with vacuum) on 4 vCPUs (Intel Xeon 6975P-C).", "r²SCAN single point, 8 runs: from 18 s (14 atoms, 10×10×10 k-mesh) to 3.4 min (84 atoms, 40 k-points, cell with vacuum) on 16 vCPUs, summing to 11 min.", "r²SCAN single point (14 atoms, 1,040 k-points): 4 s on one H100 GPU.", "Together these used 12 vCPU-hours and 4 s of an H100.", "These runs were for 6 cuts of its faces together."]}}